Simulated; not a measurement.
{"formula": "MnVF5", "space_group": "C2/c", "property": "refractive index and optical absorption", "method": {"name": "r²SCAN+U by independent particles, moved to HSE06's gap, without excitons, local fields, phonons or spin–orbit coupling", "program": "dft", "known_error": "We have no test on magnets, and in our tests on 54 other crystals with direct gaps over 1.2 eV, it missed the refractive index measured below the gap by 3% on average."}, "notes": ["The onsets share the error of HSE06's gap. In our tests on 44 magnetic insulators of 3d metals, HSE06 missed the measured gap, mostly an edge of absorption, by 0.7 eV on average, and was usually too wide.", "Coordinates of k are in the reciprocal axes of the conventional cell.", "The remaining notes are on the crystal's structure and ground state.", "In our tests on five chlorides and bromides, the gap in r²SCAN with a U was up to 1.5 eV too narrow. We have tested no fluoride, whose gap may be several eV too narrow.", "r²SCAN+U can choose the wrong magnetic order, or give one to a crystal that really has none."], "caution": "Some of these results are doubtful; see the notes after them.", "values": {"refractive_index_at_long_wavelengths": 1.52, "electronic_permittivity": 2.32, "refractive_index_at_589_nm": 1.54, "refractive_index_at_589_nm_by_polarisation": {"along c": 1.48, "along b": 1.54, "perpendicular to the bc plane": 1.59}, "birefringence_at_long_wavelengths": 0.098, "birefringence_at_589_nm": 0.109, "abbe_number": 49, "onset_of_direct_absorption_at_1_per_μm_eV": 4.56, "onset_above_band_gap_eV": 1.11, "onset_of_direct_absorption_at_10_per_μm_eV": 5.63, "direct_absorption_at_589_nm_per_μm": 0, "efficiency_of_an_ideal_solar_cell_0.5_μm_thick_by_direct_absorption_percent": 0.3}, "structure": {"cell": {"a": 8.726, "b": 6.284, "c": 7.536, "beta": 115.94}, "sites": [["Mn", "4e", 0, 0.4613, 0.25], ["V", "4a", 0, 0, 0], ["F", "4e", 0, 0.1075, 0.25], ["F", "8f", 0.0199, 0.2995, 0.9612], ["F", "8f", 0.2404, 0.0318, 0.6297]], "relaxed_in": "r²SCAN+U (U = 1.7 eV on Mn and 1 eV on V)", "starting_structure": "a calculated one from the Alexandria database"}, "ground_state": {"method": "r²SCAN+U", "program": "dft", "energy_above_hull_meV_per_atom": 6, "magnetic_order": "ferromagnetic"}, "notes_on_the_results": {"notes": ["Every transition is moved up by 1.79 eV, which makes the least direct gap 3.46 eV, as in HSE06. That is also its band gap, to within 0.02 eV.", "The transition across r²SCAN+U's least direct gap, at the zone-boundary point k = (0.5, 0.5, 0), is forbidden or nearly so: its Kane energy 2|p|²/m is under 0.01 eV. No transition at that point up to 3.0 eV higher has a mean Kane energy of 1 eV.", "Direct absorption that is under 1 per μm, but can still matter in a thick piece, begins at the least direct gap of 3.46 eV.", "Some polarisation reaches 1 per μm at 4.47 eV, but from 4.74 to 5.33 eV none does, and only at 5.64 eV do they all. The first polarisation lies perpendicular to the bc plane and the last along c, 88° apart. In between, the strongest absorption falls back to 0.03 per μm, at 4.94 eV.", "Up to 10 eV, the mean ε₂, smoothed, has peaks of 0.98 at 5.7 eV, 0.80 at 6.5 eV, 1.2 at 7.6 eV and 0.91 at 8.7 eV.", "The shift exceeds the gap that it corrects, so the strength of the absorption near the edge is uncertain. Where that absorption is strong, the index is uncertain too, even at long wavelengths. In a magnet one shift for all transitions is crude, and those within an ion's own shell, which colour many such crystals, are missing.", "A weaker band lies below the main absorption, and the onset at 1 per μm may be either's."]}, "run_times": {"this_property": ["HSE06 single point with band energies (14 atoms, 45 k-points, bands at 7 k-points, spin-polarised): 79 s on 16 vCPUs (AMD EPYC).", "r²SCAN+U single point with independent-particle optics, 2 runs (14 atoms, 384 k-points, spin-polarised): 63 s (1 k-point for the optics, 41 empty bands) and 13 min (61 empty bands) on 16 vCPUs (AMD EPYC).", "Together these used 4.2 vCPU-hours."]}}